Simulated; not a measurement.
{"formula": "Ti3Al", "space_group": "P6_3/mmc", "property": "surface energy and work function", "of": {"face": "(1 0 -1 1)", "termination": "TiAl, with 2 Ti at 1.13 Å beneath it as cut"}, "method": {"name": "r²SCAN on a slab", "program": "dft", "known_error": "In our r²SCAN tests, work functions were 0.2 eV too low on average and up to 0.7 (37 faces of 16 crystals), and five elements' mean surface energies within 21% of measurement; compounds' are untested."}, "notes": ["The surface stress is rough: in our test on one face of a metal, it went from 0.8 to 1.9 N/m with the mesh and the thickness.", "The cut breaks 25.6 Ti–Al (2.83 to 2.87 Å) and 25.6 Ti–Ti (2.87 to 2.93 Å) bonds per nm², for the two new faces together.", "The slab is bare and stoichiometric. A learned potential (PET-OMat) chose its cut and starting positions, from which r²SCAN relaxed it. A reconstruction may have been missed, and no other thickness was tried."], "caution": "The crystal's structure or ground state is in some doubt; see the notes after the results.", "structure": {"cell": {"a": 5.747, "c": 4.631}, "sites": [["Ti", "6h", 0.8298, 0.6596, 0.25], ["Al", "2c", "1/3", "2/3", 0.25]], "relaxed_in": "r²SCAN", "starting_structure": "a calculated one from the Materials Project", "slab": {"atoms": 24, "thickness_A": 10.2, "surface_cell": {"a": 5.75, "b": 7.38, "gamma": 67.1}}}, "values": {"surface_energy_J_per_m2": 2.25, "work_function_eV": 4.01, "tensile_surface_stress_averaged_over_directions_N_per_m": 1.5, "outer_atoms_move_out_from_slab_middle_A": {"Ti": -0.14, "Al": -0.08}}, "ground_state": {"method": "r²SCAN", "program": "dft", "energy_above_hull_meV_per_atom": 0, "magnetic_order": "none"}, "notes_on_the_results": {"notes": ["The remaining notes are on the crystal's structure and ground state.", "Learned potentials relaxed some other structures of this formula and put them higher, and DFT didn't calculate them, so one may still be lower."]}, "run_times": {"this_property": ["The learned potential PET-OMat, first guess at the structure, which DFT may not use (8 atoms): 8 s on 4 vCPUs (AMD EPYC).", "The learned potential PET-OMat, screening and relaxations of candidate slabs, 3 runs (at most 112 atoms): from 31 s (1 face) to 98 s (12 faces) on 16 vCPUs (AMD EPYC), summing to 2.9 min.", "r²SCAN relaxation in a fixed cell, 4 runs (24 atoms, cell with vacuum): from 48 s (49 k-points, 4 steps) to 78 s (56 k-points, 4 steps) on 16 vCPUs, summing to 4.2 min.", "r²SCAN single point, 4 runs (24 atoms, cell with vacuum): from 18 s (100 k-points) to 48 s (120 k-points) on 16 vCPUs, summing to 1.8 min.", "r²SCAN single point, 3 runs (8 atoms): from 9 s (1,400 k-points) to 39 s (1,680 k-points) on 4 vCPUs (AMD EPYC), summing to 75 s.", "Together these used 2.5 vCPU-hours.", "These runs were for 4 cuts of its faces together."]}}